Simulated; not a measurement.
{"material": "SrMg", "space_group": "Pm-3m (221)", "method": "Plane-wave PAW DFT in our DFT code, on a perfect, fully ordered crystal, which may really be disordered, or stable only at another pressure or temperature. The main method, r²SCAN, relaxed it at 0 K within its space group, and searched its primitive cell for a lower electronic or magnetic state. Its Fermi surface is in r²SCAN, PBEsol, LAK (the meta-GGA of Lebeda, Aschebrock and Kümmel), HSE06 and r²SCAN with spin–orbit coupling, all from that structure and any moments, with no further search. Spin–orbit coupling is left out unless it's named. The interpolated bands were cut into sheets at a row of energies, for a thermal mean at 295 K, and Chambers's formula was summed over the electrons' semiclassical orbits on them, without magnetic breakdown. Except in any section on phonons, the scattering isn't calculated. Every state is assumed to have either the same mean free path λ or the same relaxation time, whose size then cancels from the weak-field Hall coefficient.", "definitions": "The Hall tensor R is that of E = (R B) × J, and is negative for electrons. Its mean is a third of its trace. The Hall density is 1/|eR|, from that mean, and counts the carriers only for a single round pocket. ρλ is the resistivity times an equal path, and its mean is that of the mean conductivity. The Hall mobility is the size of the mean R over the mean resistivity, so in an anisotropic metal it mixes directions. It's left out where the anisotropy is extreme, or puts it above the mobility for every choice of axes. The ballistic conductance is per area of the named plane. x lies along a, y in the plane of a and b, and z at right angles to both.", "tests": "Our tests, as shares of a Hall tensor's largest component (or of 0.5e-10 m³/C, if that is more), for assumed scattering: in the main method, finer meshes and sheets moved about 4,000 metals' tensors at 0 K by a median 0.3%, about one in 100 by over 10%, and the worst by 56%. Our own sum over the triangles stands in for the orbits where the usual sheets failed, where ρλ differs over tenfold between directions, or where the tensors at 0 and 295 K lie very far apart. In PBEsol, VASP with BoltzTraP2 repeated 131 cells of up to 8 atoms within a median 2.5% for equal paths and 5% for equal times, though a tenth were over about 20% off, and the worst 73%. The finer settings moved the mean transverse magnetoresistance at 100 T nm by a median 0.3% of itself and up to 20%, where it's over 0.001%. HSE06's k-mesh is twice as coarse as the others', and neither it nor the phonons' meshes were tested.", "lab_check": "Our Hall coefficients missed their lab check, which was fixed beforehand for equal paths. In 15 nonmagnetic compounds at room temperature, two of them silicides and none an aluminide, the main method's differed from the measured ones by a median 59%, with one sign wrong, and 5 of 14 elements' signs were wrong too. For equal times the compounds' differed by 57%, with no sign wrong. With the phonons' own scattering they differed by 39%, with no sign wrong, in the 14 that gave a value. Most of the measurements are of films or were read off figures, and three doubtful ones were left out. Other studies of three of our worst misses, which we looked for only afterwards, differ from those used by up to tenfold and lie nearer to ours, so these figures may overstate our errors up to twofold.", "series": ["Crystals in Pm-3m with 1 Mg and 1 X in the primitive cell: Hall coefficients", "Crystals in Pm-3m with 1 Sr and 1 X in the primitive cell: Hall coefficients"], "with_the_phonons'_scattering": {"method": "The linearised Boltzmann equation was solved at 295 K, at each functional's own 0 K lattice and without spin–orbit coupling, with harmonic phonons and their couplings from density-functional perturbation theory. It leaves out thermal expansion, anharmonicity, defects and all other scattering. The mean free path is ρλ over the resistivity, averaged over three axes.", "by_method": {"r²SCAN": {"Hall_coefficient_1e-10_m3_C": 1.85, "resistivity_uohm_cm": 18.1, "mean_free_path_nm": 7.91, "Hall_mobility_cm2_V_s": 10.0, "cell_lengths_A": [4.197, 4.197, 4.197]}, "PBEsol": {"Hall_coefficient_1e-10_m3_C": 3.03, "resistivity_uohm_cm": 21.5, "mean_free_path_nm": 7.4, "Hall_mobility_cm2_V_s": 14.0, "cell_lengths_A": [4.13, 4.13, 4.13]}, "RPBE": {"Hall_coefficient_1e-10_m3_C": 2.25, "resistivity_uohm_cm": 20.3, "mean_free_path_nm": 7.44, "Hall_mobility_cm2_V_s": 11.0, "cell_lengths_A": [4.252, 4.252, 4.252]}}, "the_resistivity's_lab_check": "This method missed its lab check. At room temperature the main method differed from the measured phonon-limited resistivities of 10 compounds by a factor of 1.6 on average (7 too low). Studies of one compound can differ by 70%. It differed from 16 less certain values, most of which include defects' resistance, by a factor of 1.9 on average (15 too low)."}, "Hall_coefficient_at_295_K_for_assumed_scattering_1e-10_m3_C": {"r²SCAN": {"equal_mean_free_paths": 1.07, "equal_relaxation_times": 1.3}, "PBEsol": {"equal_mean_free_paths": 1.27, "equal_relaxation_times": 2.3}, "LAK": {"equal_mean_free_paths": 0.981, "equal_relaxation_times": 0.93}, "HSE06": {"equal_mean_free_paths": 1.05, "equal_relaxation_times": 1.21}, "r²SCAN with spin–orbit coupling": {"equal_mean_free_paths": 1.06, "equal_relaxation_times": 1.28}}, "its_mean_for_equal_paths": {"sign": "All 5 methods with a value have it positive, though they share that assumption.", "range_across_methods_1e-10_m3_C": 0.289, "as_percent_of_their_mean_size": 27.0}, "from_that_mean": {"r²SCAN": {"sign": "as of holes", "Hall_density_1e22_per_cm3": 5.81, "Hall_density_per_atom": 2.15, "Hall_mobility_for_each_nm_of_path_cm2_V_s": 0.751}, "PBEsol": {"sign": "as of holes", "Hall_density_1e22_per_cm3": 4.91, "Hall_density_per_atom": 1.81, "Hall_mobility_for_each_nm_of_path_cm2_V_s": 0.809}, "LAK": {"sign": "as of holes", "Hall_density_1e22_per_cm3": 6.36, "Hall_density_per_atom": 2.35, "Hall_mobility_for_each_nm_of_path_cm2_V_s": 0.706}, "HSE06": {"sign": "as of holes", "Hall_density_1e22_per_cm3": 5.94, "Hall_density_per_atom": 2.2, "Hall_mobility_for_each_nm_of_path_cm2_V_s": 0.745}, "r²SCAN with spin–orbit coupling": {"sign": "as of holes", "Hall_density_1e22_per_cm3": 5.88, "Hall_density_per_atom": 2.17, "Hall_mobility_for_each_nm_of_path_cm2_V_s": 0.742}}, "by_band_in_r²SCAN_for_equal_paths": {"about": "The bands near the Fermi level, upwards in energy, but for those with next to no part. Two that a screw axis sticks together on a face of the zone count as one.", "bands": [{"percent_of_the_conductivity": 49.2, "part_of_the_mean_Hall_coefficient_1e-10_m3_C": 2.12}, {"percent_of_the_conductivity": 50.8, "part_of_the_mean_Hall_coefficient_1e-10_m3_C": -1.04}]}, "magnetoresistance": {"about": "The rise of the resistivity in a field, in % and to no finer than 0.001, for equal paths. It depends only on the field times the path. A mean is over fields and currents along x, y and z. These values have no lab check.", "transverse_mean": {"r²SCAN": {"100 T nm": 1.8, "1000 T nm": 34.0}, "PBEsol": {"100 T nm": 1.9, "1000 T nm": 38.0}, "LAK": {"100 T nm": 1.8, "1000 T nm": 33.0}, "HSE06": {"100 T nm": 1.8, "1000 T nm": 34.0}, "r²SCAN with spin–orbit coupling": {"100 T nm": 1.8, "1000 T nm": 34.0}}, "longitudinal_mean": {"r²SCAN": {"100 T nm": 0.42, "1000 T nm": 6.8}, "PBEsol": {"100 T nm": 0.59, "1000 T nm": 11.0}, "LAK": {"100 T nm": 0.38, "1000 T nm": 5.7}, "HSE06": {"100 T nm": 0.39, "1000 T nm": 6.1}, "r²SCAN with spin–orbit coupling": {"100 T nm": 0.37, "1000 T nm": 6.6}}}, "Fermi_surface": {"r²SCAN": {"rho_lambda_1e-16_ohm_m2": 14.3, "mean_speed_1e5_m_s": 6.48, "ballistic_conductance_1e15_S_m2": {"(001)": 0.47, "(110)": 0.536, "(111)": 0.567}}, "PBEsol": {"rho_lambda_1e-16_ohm_m2": 15.7, "mean_speed_1e5_m_s": 5.82, "ballistic_conductance_1e15_S_m2": {"(001)": 0.437, "(110)": 0.484, "(111)": 0.51}}, "LAK": {"rho_lambda_1e-16_ohm_m2": 13.9, "mean_speed_1e5_m_s": 6.75, "ballistic_conductance_1e15_S_m2": {"(001)": 0.481, "(110)": 0.552, "(111)": 0.585}}, "HSE06": {"rho_lambda_1e-16_ohm_m2": 14.1, "mean_speed_1e5_m_s": 7.32, "ballistic_conductance_1e15_S_m2": {"(001)": 0.472, "(110)": 0.543, "(111)": 0.577}}, "r²SCAN with spin–orbit coupling": {"rho_lambda_1e-16_ohm_m2": 14.3, "mean_speed_1e5_m_s": 6.47, "ballistic_conductance_1e15_S_m2": {"(001)": 0.47, "(110)": 0.535, "(111)": 0.567}}}, "at_0_K": {"Hall_coefficient_1e-10_m3_C": {"r²SCAN": {"equal_mean_free_paths": 1.08, "equal_relaxation_times": 1.32}}, "largest_change_of_a_component_with_finer_meshes_and_sheets_in_r²SCAN": {"equal_mean_free_paths": {"1e-10_m3_C": 0.001, "percent_of_the_largest_component": 0.1}, "equal_relaxation_times": {"1e-10_m3_C": 0.005, "percent_of_the_largest_component": 0.4}}}, "copper_calculated_likewise": {"Hall_coefficient_at_295_K_1e-10_m3_C": {"with_the_phonons'_scattering": {"r²SCAN": -0.399, "PBEsol": -0.389, "RPBE": -0.477}, "equal_mean_free_paths": {"r²SCAN": -0.357, "PBEsol": -0.358, "LAK": -0.35, "HSE06": -0.375}, "equal_relaxation_times": {"r²SCAN": -0.452, "PBEsol": -0.453, "LAK": -0.444, "HSE06": -0.472}}, "transverse_magnetoresistance_at_100_T_nm_percent": {"r²SCAN": 0.027, "PBEsol": 0.027, "LAK": 0.027, "HSE06": 0.028}}, "structure_in_r²SCAN": {"conventional_cell": {"lengths_A": [4.197, 4.197, 4.197], "angles_deg": [90.0, 90.0, 90.0]}, "primitive_vectors_A": [[4.197, 0.0, 0.0], [0.0, 4.197, 0.0], [0.0, 0.0, 4.197]], "fractional_sites": [["Sr", 0.0, 0.0, 0.0], ["Mg", 0.5, 0.5, 0.5]]}, "run_times": ["r²SCAN relaxation of the crystal, with a search for lower electronic states, in our DFT code (2 atoms): 20 s on 32 vCPUs (AMD EPYC 9755).", "r²SCAN Fermi sheets at 295 K, with their orbits in a magnetic field, in our DFT code (2 atoms): 88 s on 16 vCPUs (AMD EPYC).", "r²SCAN Fermi sheets at 0 K, with their orbits in a magnetic field, in our DFT code, 2 runs (2 atoms): 12 to 21 s each on 16 vCPUs (Intel Xeon).", "PBEsol Fermi sheets at 295 K, with their orbits in a magnetic field, in our DFT code (2 atoms): 108 s on 16 vCPUs (Intel Xeon).", "LAK Fermi sheets at 295 K, with their orbits in a magnetic field, in our DFT code (2 atoms): 104 s on 16 vCPUs (Intel Xeon).", "HSE06 Fermi sheets at 295 K, with their orbits in a magnetic field, in our DFT code (2 atoms): 56 s on 16 vCPUs (AMD EPYC).", "r²SCAN with spin–orbit coupling Fermi sheets at 295 K, with their orbits in a magnetic field, in our DFT code (2 atoms): 76 s on 16 vCPUs (Intel Xeon).", "r²SCAN phonons and their Hall coefficient, in our DFT code (2 atoms): 76 s on 32 vCPUs (AMD EPYC).", "PBEsol relaxation of the crystal, with a search for lower electronic states, in our DFT code (2 atoms): 11 s on 32 vCPUs (AMD EPYC).", "PBEsol phonons and their Hall coefficient, in our DFT code (2 atoms): 191 s on 32 vCPUs (Intel Xeon).", "RPBE relaxation of the crystal, with a search for lower electronic states, in our DFT code (2 atoms): 12 s on 32 vCPUs (AMD EPYC).", "RPBE phonons and their Hall coefficient, in our DFT code (2 atoms): 63 s on 32 vCPUs (Intel Xeon)."]}